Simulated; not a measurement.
{"formula": "Cs2PaU3O12", "space_group": "R-3m", "property": "electric field gradients and quadrupole couplings", "method": {"name": "r²SCAN", "program": "dft", "known_error": "In our tests on 74 crystals, none a known magnet or with a U, 83 quadrupole couplings lay typically 10% from the measured ones, but small ones can be far off, and in four salts with nearly degenerate d orbitals Fe's Mössbauer splittings were mostly 1.6 to 3 times too large."}, "notes": ["The gradients are for atoms at rest. Vzz is the tensor's principal value of largest size. A coupling is the size of eQVzz/h, for the isotope's tabulated quadrupole moment Q (Stone, IAEA, INDC(NDS)-0833, 2021). A site's number counts its element's sites in the structure's order.", "Spin–orbit coupling is left out, which can move the gradients at and beside Pa and U. In our tests it moved some heavy elements' by next to nothing, and Bi's in Bi₂Se₃ by over half.", "The gradients are those of the magnetic state, whose order, uneven filling of the orbitals or slight distortion can give a site a gradient or an asymmetry that the structure's symmetry forbids. Where it makes a site's atoms differ, the largest is given. An NQR line leaves out the hyperfine field of that order, which would split it.", "The remaining notes are on the crystal's structure and ground state.", "Few compounds of Pa have been made, so a missing competing phase is likelier than usual.", "r²SCAN can give a metal moments that are too large, or that the real one lacks, and can choose the wrong order."], "caution": "Some of these results are doubtful; see the notes after them.", "structure": {"cell": {"a": 7.938, "c": 19.436}, "sites": [["Cs", "6c", 0, 0, 0.3764], ["Pa", "3a", 0, 0, 0], ["U", "9d", 0.5, 0, 0.5], ["O", "18h", 0.1268, 0.8732, 0.1866], ["O", "18h", 0.1303, 0.8697, 0.9369]], "relaxed_in": "r²SCAN", "starting_structure": "a calculated one from the Alexandria database"}, "values": {"sites": {"Cs": {"Vzz_1e21_V_per_m2": -0.25, "asymmetry": 0.0, "isotope": "133Cs", "quadrupole_coupling_size_MHz": 0.021, "highest_NQR_line_MHz": 0.004}, "Pa": {"Vzz_1e21_V_per_m2": null}, "U": {"Vzz_1e21_V_per_m2": null}, "O1": {"Vzz_1e21_V_per_m2": 2.02, "asymmetry": 0.64, "Vzz_axis": "at right angles to c", "isotope": "17O", "quadrupole_coupling_size_MHz": 1.25, "highest_NQR_line_MHz": 0.351}, "O2": {"Vzz_1e21_V_per_m2": 1.44, "asymmetry": 0.53, "Vzz_axis": "towards a neighbouring U", "isotope": "17O", "quadrupole_coupling_size_MHz": 0.891, "highest_NQR_line_MHz": 0.255}}}, "ground_state": {"method": "r²SCAN", "program": "dft", "energy_above_hull_meV_per_atom": 10, "magnetic_order": "ferromagnetic", "kind_of_order_is_decided_in_this_method": false}, "notes_on_the_results": {"notes": ["In 10²¹ V/m², Vzz comes out as +6.54 (asymmetry 0.00) at Pa and +7.96 (asymmetry 0.02) at U. That isn't given as a value, since the f shell may be partly filled, and this calculation can't be relied on for which of its orbitals are filled.", "By Löwdin's projections, O1's p orbital along the axis of Vzz holds 1.50 electrons, and the two across it 1.61 each on average; O2's p orbital along the axis of Vzz holds 1.51 electrons, and the two across it 1.61 each on average. These counts move charge from anions to cations, so they compare only between sites with like neighbours, and to about 0.03 electron. In our tests an imbalance of under 0.2 electron followed the gradient poorly.", "At Cs, a coarser mesh of k-points may change the gradient by up to a quarter, or by 0.04 × 10²¹ V/m² where it is small.", "The remaining notes are on the crystal's structure and ground state.", "The magnetic order is undecided, since the lowest states are too close to rank with confidence.", "The ground state's Fermi level lies less than 0.1 eV above a gap of about 1.9 eV, with 1 electron between them for every 18 atoms, and about 0.1 eV below a gap of about 0.7 eV, with 2 holes between them for every 18 atoms. r²SCAN puts the filled 5f levels of protactinium and uranium too high and the empty ones too low, which can close a gap, and then makes its magnetic order unreliable. Such salts are usually insulators, so the real crystal may well have a gap."]}, "run_times": {"this_property": ["r²SCAN single point with electric field gradients, 2 runs (18 atoms, spin-polarised): 37 s (7×7×7 k-mesh) and 50 s (8×8×8 k-mesh) on 16 vCPUs (AMD EPYC).", "r²SCAN single point (18 atoms, 400 k-points, spin-polarised): 2.2 min on 16 vCPUs (Intel Xeon).", "Together these used 58 vCPU-minutes."]}}